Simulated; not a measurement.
{"subject": "Segregation of W in place of Al to the coincidence interface of NiAl(110) with N-terminated wurtzite AlN(000-1)", "series": ["Guests in place of Al at the coincidence interface of NiAl(110) with N-terminated wurtzite AlN(000-1), in which the guest changes", "W in place of Al at the interfaces of NiAl (CsCl type), in which the other material or the faces that meet changes"], "method": "Plane-wave PAW r²SCAN, at a cutoff of 510 eV, with no spin–orbit coupling, zero-point energy or entropy. The periodic cell has 196 sites and one guest for every 0.93 nm² of the interface, 8.1 Å from its images. Its size is fixed, and its second interface, whose atoms are held, is 14.2 Å away across the NiAl. The learned potential PET-MAD proposed forms at the interface from 83 starts. r²SCAN relaxed 7 of those forms, mostly the likeliest to be lowest. The perfect crystal, in a cell of 128 sites, was searched likewise. Throughout, the perfect crystal included, the guest replaces one Al atom. It may prefer another sort of site, which isn't compared here. A guest beside a vacancy wasn't tried, and a large one may lie lower there. Nor was it tried on the sites of the AlN or inside that, where it may lie lower. Relaxations ran to 0.015 eV/Å, looser than the program's default, on 4 k-points with a Gaussian smearing of 0.25 eV. Each energy is a single point on 26 k-points, at a smearing of 0.15 eV, with a search for lower electronic states, extrapolated to no smearing. In those the program solves a few k-points and interpolates to the rest, which isn't its default, and the search's trials take a coarser mesh. The other cells' meshes are about as dense. The other methods are such single points on r²SCAN's lowest structures, scaled to their own volume of NiAl: PBEsol (480 eV, lengths × 0.9993) and RPBE (480 eV, lengths × 1.0186). Neighbours are an element's atoms up to 1.25 times as far as its nearest. A segregation energy is a form's energy less that of the guest's lowest form in the perfect crystal, so a negative one means that the interface binds it. Whether the guest would dissolve or precipitate isn't tested.", "known_errors": "In our tests on 6 cases at interfaces, twice the area moved the lowest segregation energy by 0.04 eV on average (8% of the mean size, and at most 0.11 eV), and the change in the work of separation by 0.07 eV on average (8% of the mean size, and at most 0.18 eV). Harder searches on other potentials found a form over 0.05 eV lower, in the bulk or at the interface, in none of 20 random cases, and on the faces in 4 of 20. None of those tests had a compound wire or SiO2. ", "lab_check": "Too few measurements could be compared to pass or fail our segregation energies at interfaces. Against the only one, a loosely measured enthalpy at Al's interface with Al₂O₃, r²SCAN bound the guest too weakly, by 57% of the measured size.", "clean_interface": {"method": "r²SCAN", "surface_cells_of_wire_and_partner": [8, 11], "angle_between_their_shortest_lattice_vectors_deg": 12.4, "wire_strain_percent": 0, "partner_principal_strains_percent": [3.7, -2.7], "wire_thickness_A": 14.2, "partner_thickness_A": 10.3, "wire_atoms_in_a_full_layer": 16, "wire_atoms_added_at_the_interface": -4, "wires_outer_layers": [{"atoms": 12, "spacing_from_the_partners_first_layer_A": 1.84}], "pairs_across_the_interface": {"Al-Al": {"shortest_A": 2.65, "within_2.9_A": {"pairs_per_nm2": 6.5, "mean_A": 2.77}}, "Al-N": {"shortest_A": 1.88, "within_2.3_A": {"pairs_per_nm2": 7.5, "mean_A": 1.94}}, "Ni-Al": {"shortest_A": 2.72, "within_2.94_A": {"pairs_per_nm2": 5.4, "mean_A": 2.83}}, "Ni-N": {"shortest_A": 1.98, "within_2.34_A": {"pairs_per_nm2": 5.4, "mean_A": 2.03}}}, "work_of_separation_J_m2": 3.96, "parted_face": "The faces keep the interface's own arrangement or number of atoms, so they aren't both perfect.", "work_of_adhesion_against_a_perfect_face_J_m2": 3.44, "work_of_parting_one_layer_within_the_wire_J_m2": 3.42, "found_by": "learned potentials' searches over translations and the number of the wire's formula units, with the lowest forms relaxed in r²SCAN. The orientation and termination were chosen, and the interface was kept sharp.", "antisites": "The clean interface already has Ni on a site of the crystal's Al (2.8 Å from the plane). Sites here are named by their atoms in the clean cell. So a guest or vacancy in such an atom's place is really on the other sublattice, and its binding includes that antisite's removal, while the other element in its place restores the crystal's order."}, "in_the_perfect_crystal": [{"form": "in place of Al", "r²SCAN": {"site_without_the_guest": {"neighbours": "8 Ni at a mean 2.48 Å and 6 Al at a mean 2.86 Å", "Voronoi_volume_A3": 11.7}, "guest_to_neighbours_A": {"Ni": [2.48, 2.48, 2.48, 2.48, 2.49, 2.49, 2.49, 2.49], "Al": [2.89, 2.89, 2.89, 2.89, 2.89, 2.89]}, "guest_Voronoi_volume_A3": 11.9, "largest_move_of_the_host_A": 0.02, "guest_Bader_charge_e": 0.41}}], "at_the_interface": [{"form": "in place of Al, 2.9 Å from the plane", "such_places_per_nm2": 1.08, "r²SCAN": {"site_without_the_guest": {"neighbours": "8 Ni at a mean 2.46 Å and 6 Al at a mean 2.90 Å", "Voronoi_volume_A3": 11.7}, "guest_to_neighbours_A": {"Ni": [2.37, 2.44, 2.45, 2.5, 2.5, 2.54, 2.56, 2.57], "Al": [2.82, 2.86, 2.88, 2.91, 2.97, 3.04]}, "guest_Voronoi_volume_A3": 12.0, "largest_move_of_the_host_A": 0.12, "guest_Bader_charge_e": 0.44, "segregation_energy_eV": -0.51}}, {"form": "in place of Al, 2.9 Å from the plane", "such_places_per_nm2": 1.08, "r²SCAN": {"site_without_the_guest": {"neighbours": "8 Ni at a mean 2.48 Å and 6 Al at a mean 2.89 Å", "Voronoi_volume_A3": 11.8}, "guest_to_neighbours_A": {"Ni": [2.35, 2.44, 2.45, 2.51, 2.53, 2.53, 2.56, 2.6], "Al": [2.86, 2.88, 2.89, 2.89, 2.91, 3.04]}, "guest_Voronoi_volume_A3": 12.1, "largest_move_of_the_host_A": 0.11, "guest_Bader_charge_e": 0.45, "segregation_energy_eV": -0.46}}, {"form": "in place of Al, 2.8 Å from the plane", "such_places_per_nm2": 1.08, "r²SCAN": {"site_without_the_guest": {"neighbours": "8 Ni at a mean 2.48 Å and 5 Al at a mean 2.88 Å", "Voronoi_volume_A3": 11.9}, "guest_to_neighbours_A": {"Ni": [2.39, 2.5, 2.52, 2.52, 2.54, 2.54, 2.55, 2.56, 2.82], "Al": [2.79, 2.85, 2.89, 2.95, 3.05]}, "guest_Voronoi_volume_A3": 12.2, "largest_move_of_the_host_A": 0.19, "guest_Bader_charge_e": 0.42, "segregation_energy_eV": -0.38}}, {"form": "in place of Al, 2.9 Å from the plane", "such_places_per_nm2": 1.08, "r²SCAN": {"site_without_the_guest": {"neighbours": "7 Ni at a mean 2.44 Å and 6 Al at a mean 2.94 Å", "Voronoi_volume_A3": 12.8}, "guest_to_neighbours_A": {"Ni": [2.31, 2.4, 2.46, 2.46, 2.54, 2.55, 2.58], "Al": [2.84, 2.9, 2.9, 2.93, 2.98, 3.2]}, "guest_Voronoi_volume_A3": 13.3, "largest_move_of_the_host_A": 0.11, "guest_Bader_charge_e": 0.44, "segregation_energy_eV": -0.31}}, {"form": "in place of Al, 0.7 Å from the plane (the tightest site)", "such_places_per_nm2": 1.08, "r²SCAN": {"site_without_the_guest": {"neighbours": "2 N at a mean 2.22 Å, 6 Ni at a mean 2.49 Å and 5 Al at a mean 2.96 Å", "Voronoi_volume_A3": 11.7}, "guest_to_neighbours_A": {"N": [2.21, 2.26], "Ni": [2.36, 2.39, 2.48, 2.49, 2.5, 2.53], "Al": [2.69, 2.87, 2.89, 3.22, 3.23]}, "guest_Voronoi_volume_A3": 11.6, "largest_move_of_the_host_A": 0.15, "guest_Bader_charge_e": 0.92, "segregation_energy_eV": -0.09}}, {"form": "in place of Al, 0.8 Å from the plane", "such_places_per_nm2": 1.08, "r²SCAN": {"site_without_the_guest": {"neighbours": "1 N at a mean 1.88 Å and 6 Ni at a mean 2.57 Å", "Voronoi_volume_A3": 12.4}, "guest_to_neighbours_A": {"N": [1.95], "Ni": [2.45, 2.46, 2.49, 2.53, 2.55, 2.56]}, "guest_Voronoi_volume_A3": 12.0, "largest_move_of_the_host_A": 0.25, "guest_Bader_charge_e": 0.69, "segregation_energy_eV": 0.1}}, {"form": "in place of Al, 1.0 Å from the plane (the roomiest site)", "such_places_per_nm2": 1.08, "r²SCAN": {"site_without_the_guest": {"neighbours": "1 N at a mean 1.94 Å and 4 Ni at a mean 2.50 Å", "Voronoi_volume_A3": 15.8}, "guest_to_neighbours_A": {"N": [2.04], "Ni": [2.31, 2.39, 2.43, 2.49, 2.66]}, "guest_Voronoi_volume_A3": 14.6, "largest_move_of_the_host_A": 0.33, "guest_Bader_charge_e": 0.92, "segregation_energy_eV": 0.28}}], "lowest_form": {"segregation_energy_eV": {"r²SCAN": -0.51, "PBEsol": -0.43, "RPBE": -0.45}, "agreement": "The methods agree on the sign. In r²SCAN, PBEsol and RPBE the interface binds the guest. They span 0.08 eV, or 16% of the largest."}, "cohesion": {"method": "The cell is parted between its two materials by 13 Å of vacuum, with a dipole correction, and relaxed. The change in the work of separation is the guest's energy on the faces less that in its lowest form at the interface (Rice and Wang's measure), so a positive one strengthens it and a negative one embrittles it. This is ideal brittle parting, with no plasticity, and it matters only as far as the guest gathers there. r²SCAN relaxed 5 of the potential's forms on the faces. The two materials stay joined at the cell's second interface.", "lab_check": "This sort missed its lab check, of the sign of a guest's effect on adhesion. With the guest in the lowest form that counted on either face, r²SCAN (in some cases r²SCAN+rVV10) had the right sign in 12 of 13 cases where it lowers a measured adhesion, and in 6 of 11 where it raises one (3 of 11 before we found values on oxides' faces unsound, and stopped counting them). With the guest kept on the wire's face those were 9 of 13 and 9 of 11. Most of the measurements are loose, and a bare face can be far more reactive than a real one.", "doubts": ["Some of these results are doubtful; see the notes after them."], "with_the_guest_on_the_face_of_the_wire": {"form": "in place of Al, 2.0 Å beneath the outermost plane of the face of NiAl", "r²SCAN": {"site_without_the_guest": {"neighbours": "7 Ni at a mean 2.48 Å and 6 Al at a mean 2.87 Å", "Voronoi_volume_A3": 13.3}, "guest_to_neighbours_A": {"Ni": [2.37, 2.42, 2.44, 2.54, 2.56, 2.57, 2.59], "Al": [2.77, 2.84, 2.84, 2.95, 2.95, 2.95]}, "guest_Voronoi_volume_A3": 13.6, "largest_move_of_the_host_A": 0.08, "guest_Bader_charge_e": 0.34, "change_in_work_function_eV": -0.01, "segregation_energy_eV": -0.51}, "change_in_work_of_separation_eV_per_guest": {"r²SCAN": 0.0, "PBEsol": -0.02, "RPBE": 0.03}, "at_this_coverage": {"r²SCAN": {"J_m2": 0.0, "percent_of_the_clean_work": 0.0}}, "agreement": "In r²SCAN, PBEsol and RPBE the value is within 0.05 eV of zero."}, "with_the_guest_on_the_face_of_the_other_material": "No form there counted, so there's no value, though that parting may be the easier one.", "notes_on_the_results": {"doubts": ["In r²SCAN, PBEsol and RPBE, on the faces, the cell without the guest is magnetic, and the guest can change its moments.", "The clean NiAl parts more easily within itself, so this isn't where the joint would break, and its own atoms may also gain by staying on the other face."]}}, "structure": {"about": "The lowest form at the interface, relaxed in r²SCAN, in Å, from the guest outwards. The interface is normal to z.", "cell": [[0.0, 8.099, 0.0], [-11.454, 0.0, 0.0], [0.233, -0.344, 24.457]], "atoms": "W 0.00 0.00 0.00; Ni 1.42 -0.19 1.88; Ni -1.40 -1.98 -0.27; Ni -1.54 0.42 1.86; Ni -1.32 -0.04 -2.12; Ni -1.40 2.07 -0.02; Ni 1.47 -2.07 0.00; Ni 1.58 -0.04 -2.01; Ni 1.63 1.98 0.05; Al -0.37 -2.11 1.83; Al 0.17 1.98 -2.05; Al 0.16 2.14 1.92; Al -2.91 -0.04 -0.04; Al 0.16 -2.06 -2.13; Al 3.03 -0.09 -0.03; Al -2.73 1.99 -2.12; Al 0.10 4.03 -0.09; N 1.17 -0.33 3.86; Al -2.70 -2.08 -2.28; Al 0.18 -0.05 -4.10; Al 2.92 -2.16 2.01; Al 3.05 1.97 -2.03; Al 3.14 1.89 1.97; Al 3.02 -2.07 -2.05; Al -2.77 2.54 1.87; N -1.99 0.38 3.77; Al -0.24 0.80 4.34; N -0.89 -2.54 3.61; N 0.10 2.57 3.76; Ni -4.11 2.09 -0.03; Ni -4.10 -2.10 -0.37; Ni 1.68 4.01 1.74; Ni -4.15 -0.07 -2.17; Ni -1.24 3.98 -2.16; Ni -1.25 1.96 -4.10; Ni 1.62 4.01 -2.09; Ni 1.62 1.97 -4.10; Al -2.72 -3.98 -0.23; Ni 4.44 -0.43 1.85; Ni -1.23 -2.08 -4.21; Al 0.83 -2.08 4.34; Ni 1.62 -2.07 -4.14; Ni 4.47 -0.06 -2.02; Ni 4.58 1.94 0.06; Al -2.37 -1.39 4.15; Al -2.72 -0.04 -4.16; Ni 4.56 -2.12 -0.05; Al 3.13 3.99 -0.08; Al 3.04 -0.04 -4.07; Al 2.88 0.12 4.36; N 2.21 -3.24 3.65; N 3.22 1.88 3.85; Ni -5.45 -0.11 -0.03; Al -4.96 -1.83 1.77; Al 1.85 3.09 4.30; Al -3.35 1.54 4.33; N -2.99 3.27 3.61; Al 0.19 4.00 -4.14; N -4.16 -1.84 3.54; N 4.22 -1.08 3.78; Al -1.26 3.80 4.22; Al -5.35 1.33 1.86; Ni -4.17 1.98 -4.10; Ni -4.19 3.99 -2.18; Al -5.57 1.92 -2.03; Ni -1.26 -0.04 -6.13; Ni -4.17 -2.08 -4.21; N -0.24 0.81 6.23; Ni 1.61 -0.04 -6.12; Al -5.61 -2.05 -2.16; Al -2.69 3.99 -4.17; Ni 4.45 1.99 -4.09; Ni 4.46 4.01 -2.13; Ni 4.43 -2.07 -4.16; Al 0.18 1.99 -6.12; N -5.11 1.17 3.74; Ni 4.70 -4.02 1.85; Al 3.01 4.00 -4.13; Al 0.18 -2.06 -6.17; Al 3.98 -2.86 4.35; N 0.80 -2.14 6.21; N -2.34 -1.42 6.10; Al -5.49 4.02 -0.09; Al 1.14 -0.37 6.79; N 2.89 0.09 6.26; Al -5.59 -0.05 -4.15; Al -5.48 -0.62 4.27; Al -2.70 1.98 -6.12; Al 4.96 2.34 4.35; Al -1.99 0.34 6.75; Al -2.69 -2.07 -6.18; Al -4.41 -3.62 4.17; Al 3.03 1.98 -6.13; N 1.84 3.05 6.21; Al 3.02 -2.06 -6.16; N -3.36 1.55 6.21; Al 0.08 2.58 6.75; Al -0.96 -2.58 6.74; N -1.29 3.77 6.14; Ni -4.14 -0.04 -6.19; Ni -1.25 4.01 -6.20; Ni 1.59 4.01 -6.20; Ni 4.45 -0.04 -6.17; N 5.28 -4.04 3.74; Al 3.22 1.85 6.79; Al 2.18 -3.31 6.81; N 3.93 -2.87 6.22; Al -5.59 4.00 -4.17; Al -4.06 -1.87 6.73; Al 4.27 -1.10 6.79; Al -3.03 3.31 6.75; Al 0.16 -0.03 -8.18; N -5.44 -0.66 6.17; N 4.98 2.29 6.24; N -4.39 -3.62 6.11; Ni -4.12 4.01 -6.16; Ni -1.26 1.98 -8.11; Al -5.57 1.98 -6.14; Ni -1.25 -2.04 -8.18; Ni 1.57 2.00 -8.15; Ni 1.58 -2.04 -8.15; Al -5.10 1.09 6.79; Al -5.57 -2.06 -6.18; Ni 4.44 4.01 -6.18; Al -2.71 -0.04 -8.22; Al 3.03 -0.03 -8.19; N 1.12 -0.35 8.68; N -2.00 0.37 8.66; N 0.07 2.60 8.65; N -0.96 -2.56 8.64; Al 0.16 4.03 -8.27; Al -0.26 0.83 9.25; Ni -4.09 1.99 -8.12; Ni -4.11 -2.08 -8.18; N 3.21 1.87 8.69; Ni 4.47 2.00 -8.14; Ni 4.45 -2.06 -8.15; Al 5.33 -4.05 6.78; Al -2.66 4.02 -8.22; Al 0.78 -2.10 9.26; N 2.17 -3.28 8.70; Al -2.34 -1.38 9.23; Al 3.00 4.02 -8.22; Al 2.87 0.09 9.25; N -4.07 -1.84 8.63; N 4.25 -1.10 8.68; N -3.05 3.33 8.65; Al 1.82 3.05 9.23; Al -5.55 -0.04 -8.22; Al -3.36 1.57 9.25; Al -1.31 3.78 9.21; N -5.11 1.11 8.68; Ni 1.55 -0.01 -10.17; Ni -1.30 -0.02 -10.23; Al 0.16 1.99 -10.14; Al 0.20 -2.03 -10.22; Al 3.92 -2.84 9.29; Al -5.54 4.01 -8.18; Al -2.69 2.00 -10.16; Al 3.04 2.00 -10.10; Al -5.45 -0.66 9.22; Al -2.69 -2.06 -10.19; Al 4.97 2.31 9.25; Al 3.04 -2.04 -10.18; Al -4.41 -3.59 9.27; N 5.30 -4.03 8.68; Ni -4.13 -0.07 -10.37; Ni 4.45 -0.04 -10.24; N -0.25 0.82 11.17; Ni 1.61 4.05 -10.34; Ni -1.23 4.04 -10.45; N 0.78 -2.14 11.18; N -2.33 -1.43 11.12; N 2.86 0.07 11.14; N 1.82 3.01 11.11; Ni -4.07 4.00 -10.19; Al -5.54 2.00 -10.11; N -3.35 1.53 11.17; Al -5.57 -2.07 -10.16; N -1.32 3.75 11.10; Ni 4.50 4.03 -10.16; Al 1.12 -0.38 11.84; Al -1.98 0.30 11.81; Al 0.07 2.60 11.72; Al -0.97 -2.62 11.71; N 3.92 -2.87 11.20; Al 3.21 1.84 11.64; N -5.46 -0.69 11.10; N 4.98 2.26 11.15; Al 2.16 -3.35 11.77; N -4.41 -3.60 11.18; Al -4.08 -1.83 11.75; Al 4.25 -1.09 11.80; Al -3.03 3.30 11.82; Al -5.09 1.03 11.72; Al 5.31 -4.09 11.85"}, "run_times": ["relaxations with the learned potential PET-MAD, which propose the guest's sites, 3 runs (128 to 196 atoms): 45 to 323 s each on 16 vCPUs (AMD EPYC, Intel Xeon).", "r²SCAN relaxation, 11 runs (128 to 196 atoms): 128 to 673 s each on 8 vCPUs (AMD EPYC, Intel Xeon).", "r²SCAN single point, with a search for lower electronic states, in the DFT code (128 atoms): 36 s on one H200.", "r²SCAN single point, with a search for lower electronic states, in the DFT code, 8 runs (128 to 196 atoms): 469 to 2,162 s each on 16 vCPUs (AMD EPYC, Intel Xeon).", "PBEsol stresses of the perfect crystal, for its lattice, in the DFT code (2 atoms): 5 s on 16 vCPUs (AMD EPYC).", "PBEsol single point, with a search for lower electronic states, in the DFT code (128 atoms): 415 s on 16 vCPUs (Intel Xeon).", "PBEsol single point, with a search for lower electronic states, in the DFT code (128 atoms): 19 s on one H200.", "RPBE stresses of the perfect crystal, for its lattice, in the DFT code (2 atoms): 7 s on 16 vCPUs (AMD EPYC).", "RPBE single point, with a search for lower electronic states, in the DFT code (128 atoms): 396 s on 16 vCPUs (Intel Xeon).", "RPBE single point, with a search for lower electronic states, in the DFT code, 6 runs (128 to 196 atoms): 23 to 115 s each on one H100.", "r²SCAN single point, with a search for lower electronic states, in the DFT code, 4 runs (196 atoms): 52 to 189 s each on one H100.", "PBEsol single point, with a search for lower electronic states, in the DFT code, 5 runs (196 atoms): 24 to 112 s each on one H100.", "r²SCAN relaxation, 3 runs (196 atoms): 31 to 33 s each on one H100.", "r²SCAN relaxation, 4 runs (196 atoms): 710 to 1,544 s each on 16 vCPUs (AMD EPYC, Intel Xeon)."]}